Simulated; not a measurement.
{"film": "amorphous In–Ga–Zn oxide (In:Ga:Zn = 2:1:3)", "defect": "an oxygen vacancy", "method": "Plane-wave PAW DFT in VASP 6.6.1, with the potentials In_d, Ga_d_GW, Zn, O and H, at 450 eV, in a periodic amorphous cell of about 72 metal atoms, made self-consistent at the one k-point (¼, ¼, ¼). Each run begins with a rough one in PBEsol, which in a charged cell gives a BRMIX warning, as it starts from neutral atoms. Every run is a single point at a structure that r²SCAN relaxed in our DFT code, in a cell that a learned potential had quenched. A defect's structure is a minimum from a search about one site. It needn't be the lowest there, nor its charge the stable one. The cell has one defect for about 100 O, and a uniform background cancels any charge. Its O are matched to the perfect film's by the least movement, which also names any vacant site, and a distance from the defect is from the nearest of that site and its H. r²SCAN and LAK are meta-GGAs, and HSE06 is a screened hybrid. A shift is a core electron's binding energy, as XPS sees it, less its element's mean in the perfect cell. An initial-state shift has no hole, and is that of the depth of r²SCAN's 1s level, for the metals too. A shift with the hole comes from the cost in total energy of taking an electron from one atom's O 1s, In 3d, Ga 2p or Zn 2p shell and out of the cell, while the valence electrons relax, without spin, and the atoms and the other core electrons are held. That cost less the 1s level's depth is set against its mean over eight O, or two atoms of that metal, drawn at random from the perfect cell, and the difference is added to the initial-state shift. A defect's cell is aligned with the perfect one on the levels of the half of the atoms that lie furthest from the defect. The atoms described are any hydroxyl's O, the nearest metal to any H on metal and, where electrons are trapped, the nearby metal or pair of metals whose spheres gain most s electrons in r²SCAN. Beside an H, those must also match the metals that hold the electrons in our DFT code. If that leaves no O or no metal, the most changed one is added, which is that within 4 Å whose 1s level the defect moves most, up or down. In, Ga and Zn count as bonded to O within 2.65, 2.35 and 2.5 Å, and to H within 2.45, 2.2 and 2.25, and H to O within 1.3.", "film's_making": "The film is modelled by 7 cubic, periodic and stoichiometric cells of 162 atoms, with no surface and no hydrogen of their own. A learned potential cooled each from a melt, at 10 K/ps from 1,900 to 700 K, at no pressure. 3 more of this film's cells were dropped for beginning to crystallise. r²SCAN relaxed the cells to zero pressure, though a cube keeps a shear stress of about 1 GPa, and aged them: it put a vacancy (neutral, and +2) or a proton at each O, or a hydride beside each metal atom, relaxed, undid that and relaxed again, and kept any form that was over 0.04 eV lower with no O–O or metal–metal bond. A wider search can still find lower ones. A sputtered or ALD film isn't made so, and its structure may differ.", "known_errors": "An initial-state shift can have the wrong sign beside a defect: in our first 450 or so defects, r²SCAN's hole added 0.4 to 1.0 eV at a hydroxyl, and took 0.3 to 1.0 eV from a metal with trapped electrons, 0.2 ± 0.1 from a hydride's metal and 0.1 ± 0.2 from an O beside a vacancy. Beside a charged defect that was alone, with no free carriers, the shifts would be roughly 0.2 eV higher for each positive charge and lower for each negative one, which can be 100% of them, and that isn't added. The few drawn atoms leave the zero of the shifts with a hole unsure by about 0.04 eV, or 8% of a shift of 0.5 eV. In five defects' cells, a cutoff of 600 eV or four k-points moved r²SCAN's shifts by at most 0.01 eV, or 2% of their mean size. Between gases, such shifts were within about 5% of those of PySCF with all electrons, though each metal had only two or three gases. No larger cell was tried, and no second code has repeated a film.", "lab_check": "Against hydroxyls' measured O 1s shifts in eight crystalline hydroxides and oxyhydroxides, r²SCAN's were 14% (0.16 eV) off on average, mostly too small, which passes our bar of 25%. LAK's and HSE06's were 12% off. In amorphous InGaZnO₄, ZnGa₂O₄ and ZnAl₂O₄, seven separations of O 1s from a metal's line, less the same in that metal's own oxide, were 92% (0.23 eV) off in r²SCAN, which misses that bar, though the sources themselves scatter by 0.1 to 0.3 eV. The shifts of metal–metal bonds in GaSe and InSe had the right sign and were 33% too small, but are too few for a test. No shift at a vacancy or a hydride was checked.", "series": "XPS shifts: oxygen vacancies in amorphous In–Ga–Zn oxide (In:Ga:Zn = 2:1:3)", "cell": {"name": "cell 4, site 84", "atoms_with_no_defect": "In24 Ga12 Zn36 O90", "side_Å": 12.63, "film's_density_g/cm³": 6.06}, "charge": "0", "metals_about_the_vacant_site_in_the_perfect_film": "InGaZn2", "atoms_within_4_Å_of_the_defect_or_described_below,_by_their_numbers_in_this_cell,_xyz_in_Å": "the vacant site: 0.00 0.00 0.00; Zn 42: 1.57 0.11 -0.05; Zn 59: -0.22 0.25 1.60; In 14: -0.40 -1.80 -0.87; Ga 32: -1.38 1.35 -1.29; O 84: -1.96 -0.39 -1.25; O 132: 0.26 2.12 -1.43; O 123: 0.00 2.32 1.65; O 75: 0.89 -1.23 -2.42; O 151: -2.22 0.37 1.85; O 143: -0.19 -1.64 2.52; O 146: 2.56 1.75 0.29; O 81: -1.67 -2.84 0.47; O 91: 3.11 -1.19 -0.12; Zn 51: 1.09 3.14 0.23; Zn 57: -2.53 -1.61 1.63; O 94: -2.84 2.07 -0.31; O 142: 0.85 -3.45 -0.12; Zn 43: 2.79 -1.11 -2.11; O 155: 1.72 0.22 3.29; Zn 44: -3.75 0.33 0.48; Zn 53: -0.18 -3.53 1.57; Zn 56: 3.10 1.08 2.09; Zn 41: 2.56 -2.93 0.66; Ga 28: 1.47 -1.58 3.36", "about_this_form": ["In r²SCAN this form's highest filled level lies 0.3 to 0.7 eV under the conduction edge. "], "atoms": [{"line": "O 1s of atom 84", "is": "the most changed O within 4 Å", "neighbours_(and_how_many_O_each_metal_has)": "Ga at 1.84 Å (4 O), In at 2.13 Å (5 O), In at 2.15 Å (5 O)", "from_the_defect_Å": 2.36, "in_the_perfect_film": "Ga at 1.89 Å (5 O), In at 2.07 Å (5 O), In at 2.13 Å (6 O)", "moved_from_there_Å": 0.27, "initial-state_shift_in_r²SCAN_eV": 0.16, "of_which_the_change_from_the_perfect_film_eV": 0.69, "shift_with_the_hole_eV": {"r²SCAN": 0.17, "LAK": 0.17, "HSE06": 0.15}}, {"line": "Zn 2p of atom 42", "is": "a metal with a share of the trapped electrons", "neighbours": "O at 1.95 and 2.01 Å; nearest metal Zn at 2.43 Å", "from_the_defect_Å": 1.57, "in_the_perfect_film": "O at 1.94, 1.97, 2.10, 2.20 and 2.30 Å; nearest metal Zn at 2.48 Å", "moved_from_there_Å": 0.89, "s_electrons_gained_in_r²SCAN": 0.15, "initial-state_shift_in_r²SCAN_eV": 1.05, "of_which_the_change_from_the_perfect_film_eV": 1.4, "shift_with_the_hole_eV": {"r²SCAN": 0.12, "LAK": 0.07, "HSE06": 0.05}}, {"line": "Zn 2p of atom 59", "is": "a metal with a share of the trapped electrons", "neighbours": "O at 2.02, 2.08 and 2.10 Å; nearest metal Zn at 2.43 Å", "from_the_defect_Å": 1.63, "in_the_perfect_film": "O at 1.95, 2.07, 2.10, 2.14 and 2.16 Å; nearest metal Ga at 2.91 Å", "moved_from_there_Å": 0.35, "s_electrons_gained_in_r²SCAN": 0.09, "initial-state_shift_in_r²SCAN_eV": 0.74, "of_which_the_change_from_the_perfect_film_eV": 1.02, "shift_with_the_hole_eV": {"r²SCAN": 0.01, "LAK": -0.02, "HSE06": -0.05}}], "other_atoms_within_4_Å": {"columns": "the atom (and its neighbours), its distance from the defect in Å, its initial-state shift in r²SCAN, and the change in that from the perfect film, in eV", "rows": ["In 14 (5 O, was 6 O) 2.04 -0.24 0.51", "Ga 32 (4 O, was 5 O) 2.32 0.40 0.33", "O 132 (Ga2Zn, was Ga2Zn2) 2.57 0.56 0.32", "O 123 (InZn3) 2.85 -0.03 0.13", "O 75 (InZn2) 2.86 -0.69 0.09", "O 151 (Zn4) 2.91 0.06 0.27", "O 143 (GaZn4) 3.01 -0.01 0.13", "O 146 (Zn4) 3.12 -0.18 0.24", "O 81 (InZn3) 3.32 -0.48 0.12", "O 91 (InZn3) 3.33 -0.10 0.35", "Zn 51 (5 O) 3.33 0.00 0.11", "Zn 57 (5 O) 3.41 -0.22 0.07", "O 94 (InGa2Zn) 3.53 0.82 0.15", "O 142 (InZn3) 3.56 -0.05 0.08", "Zn 43 (4 O) 3.67 -0.40 -0.14", "O 155 (InGaZn, was InGaZn2) 3.71 -0.48 -0.29", "Zn 44 (4 O) 3.79 0.32 0.06", "Zn 53 (4 O) 3.87 -0.03 0.07", "Zn 56 (4 O) 3.89 -0.27 0.11", "Zn 41 (4 O) 3.94 -0.13 0.10", "Ga 28 (4 O) 3.99 -0.53 -0.07"]}, "initial-state_shifts_in_r²SCAN_of_the_cell's_89_O": {"mean_change_from_the_perfect_film_of_the_12_within_4_Å_eV": 0.19, "greatest_eV": {"here": 0.82, "at_the_same_sites_in_the_perfect_film": 0.77}, "number_over_+0.8_eV": {"here": 1, "at_the_same_sites_in_the_perfect_film": 0}}, "mean_seconds_for_one_hole_on_16_vCPUs,_with_the_last_two_starting_from_r²SCAN's_orbitals": {"the start in PBEsol": 226, "r²SCAN": 396, "LAK": 469, "HSE06": 2410}, "run_times": ["r²SCAN ground state, with core levels and field gradients, in VASP, 2 runs (161 to 162 atoms): 657 to 672 s each on 16 vCPUs (AMD EPYC, Intel Xeon).", "single points with a core hole in r²SCAN, then LAK, then HSE06, in VASP, 3 runs (161 atoms): 2,533 to 4,449 s each on 16 vCPUs (AMD EPYC).", "LAK ground state, with core levels and field gradients, in VASP (161 atoms): 742 s on 16 vCPUs (AMD EPYC).", "HSE06 ground state, with core levels and field gradients, in VASP (161 atoms): 3,349 s on 16 vCPUs (AMD EPYC)."]}